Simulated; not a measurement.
{"formula": "Ba2NpRuO6", "space_group": "Fm-3m", "property": "optical response and colour of a metal", "method": {"name": "r²SCAN+U (U = 1 eV on Np)", "program": "dft", "known_error": "In our tests on 21 metals, its reflectance near 633 nm missed the measured one by 4 percentage points in the median, but by 19 to 28 in copper, TiN and AuAl₂, and in an earlier test by 38 in VN."}, "notes": ["The spectrum is that of independent particles, without local fields or spin–orbit coupling. The free electrons' damping isn't calculated, but taken as 0.1 eV. The transitions between bands are smeared by 0.1 eV, and their lifetimes, which would smooth peaks and dips, are left out.", "A reflectance is a flat surface's at normal incidence, and the colour is that of its mirror reflection in daylight. They and ε are means over polarisations. The film is free-standing and has that mean ε, and the sunlight is AM1.5G. The sphere is far smaller than the wavelength, and a value for a range is a mean over photon energy. The dip is the lowest clear local minimum from 390 to 750 nm, and its place is only rough.", "These are the figures of the magnetic order that is given, and can change much with that order. The plasma energy and colour can be far off if the moments are false. Correlation, which makes the electrons of a narrow f band heavier, is left out, so the real plasma energies are probably lower. r²SCAN+U misplaces the f levels of Np, so the transitions from or to them are unreliable.", "The remaining notes are on the crystal's structure and ground state.", "The ground state's moments on neptunium are the spins alone, without the orbital moments that spin–orbit coupling brings. The real moments on neptunium, and their order, may be quite different, or they may vanish.", "The magnetic orders were compared without spin–orbit coupling, which is strong on Ru, and can change which is lowest.", "r²SCAN+U can choose the wrong magnetic order, or give one to a crystal that really has none."], "caution": "Some of these results are doubtful; see the notes after them.", "values": {"unscreened_plasma_energy_of_free_electrons_eV": null, "lowest_plasmon_eV": null, "interband_onset_eV": null, "reflectance_percent": {"450 nm": 14, "550 nm": 11, "633 nm": 6, "650 nm": 4}, "permittivity_at_633_nm": {"ε1": 2.7, "ε2": 0.32}, "dip_in_reflectance": {"wavelength_nm": 680, "reflectance_percent": 2}, "interband_ε2": {"0.5 eV": 27, "0.75 eV": 3.2, "1 eV": 3.3, "1.25 eV": 5.3, "1.5 eV": 5.6, "2 eV": 0.33, "3 eV": 0.72, "5 eV": 4.5}, "colour_CIELAB": {"L*": 39, "a*": -5, "b*": -11, "C*": 12}, "sunlight_absorbed_by_an_opaque_piece_percent": 78, "daylight_through_a_10_nm_film_percent": 92, "absorption_of_a_small_sphere_in_water_um2_per_um3": {"400 to 700 nm": 2.5, "700 to 1350 nm": 13}, "mean_interband_ε2_from_800_to_2500_nm": 6.3}, "structure": {"cell": {"a": 8.399}, "sites": [["Ba", "8c", 0.25, 0.25, 0.25], ["Np", "4a", 0, 0, 0], ["Ru", "4b", 0.5, 0.5, 0.5], ["O", "24e", 0.2614, 0, 0]], "relaxed_in": "r²SCAN+U (U = 1 eV on Np)", "starting_structure": "a calculated one from the Alexandria database"}, "ground_state": {"method": "r²SCAN+U", "program": "dft", "energy_above_hull_meV_per_atom": 0, "magnetic_order": "ferrimagnetic"}, "notes_on_the_results": {"notes": ["In this method it is a semimetal, whose few free carriers depend on how the Fermi level is smeared. Their plasma energy comes out about 1.5 eV, which is too rough to count as a value, and the plasmon gets none either.", "Up to 8 eV, the mean ε₂ of the transitions between bands has local peaks of 29 at 0.4 eV, 6.1 at 1.4 eV, 1.7 at 3.6 eV and 6.9 at 6.0 eV. It is already over 1 at 0.3 eV, the lowest energy that is looked at, so no onset is given. But it falls under 1 higher up. Counting only energies below 5 eV, it stays there longest from 1.76 eV, and that stretch ends at 3.09 eV.", "Between 0.5 and 5 eV, a small sphere of it in water absorbs with its most prominent peak at 1.66 eV, where its cross-section for each volume is 29 μm² per μm³ and ε is −0.50 + 3.0i. The sphere's plasmon needs ε₁ near −3.5 and a small ε₂.", "The remaining notes are on the crystal's structure and ground state.", "The crystal comes out as a metal with its U, which suits insulators: a U favours moments, and an order of charges or orbitals that would open a gap can be missed."]}, "run_times": {"this_property": ["r²SCAN+U single point with independent-particle optics (10 atoms, 9×9×9 k-mesh, 73 empty bands, k·p interpolation between the k-points, spin-polarised): 82 min on 4 vCPUs (Intel Xeon)."]}}